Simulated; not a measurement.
{"formula": "KIn(TeO3)2", "space_group": "Pnma", "property": "relaxed structure and ground state", "method": {"name": "AM05", "program": "VASP 6.6.1", "in_general": "The crystal is relaxed with density functional theory in VASP, a plane-wave PAW code, using AM05, a GGA functional, with spin. DFT starts from a learned potential's guess (PET-MAD or PET-OMat) where that lies near the starting structure, and from the starting structure too where the guess goes far. A few collinear magnetic orders are tried wherever a moment survives, and the relaxation keeps the starting symmetry unless such an order lowers it. All this is at 0 K, for perfectly ordered crystals, without zero-point energy, spin–orbit coupling, a Hubbard U or long-range dispersion forces. VASP gives the energies, forces and stresses, and our own optimiser moves the atoms and the cell, with the stress corrected for the finite cutoff."}, "structure": {"cell": {"a": 13.361, "b": 5.853, "c": 8.569}, "sites": [["K", "4c", 0.1224, 0.25, -0.0028], ["In", "4c", 0.4024, 0.25, 0.7955], ["Te", "4c", 0.1974, 0.25, 0.5158], ["Te", "4c", 0.4275, 0.25, 0.2076], ["O", "4c", 0.3355, 0.25, 0.5649], ["O", "4c", 0.4882, 0.25, 0.0096], ["O", "8d", 0.0025, 0.507, 0.7992], ["O", "8d", 0.2062, 0.0031, 0.3755]], "relaxed_in": "AM05", "starting_structure": "a measured one from the Crystallography Open Database", "before_relaxation": {"space_group": "Pnma", "cell": {"a": 13.304, "b": 5.834, "c": 8.251}, "sites": [["K", "4c", 0.1306, 0.25, 0.005], ["In", "4c", 0.4074, 0.25, 0.7878], ["Te", "4c", 0.1974, 0.25, 0.5109], ["Te", "4c", 0.4248, 0.25, 0.214], ["O", "4c", 0.3361, 0.25, 0.5518], ["O", "4c", 0.4877, 0.25, 0.0118], ["O", "8d", 0.006, 0.5072, 0.8063], ["O", "8d", 0.2014, 0.0056, 0.3662]]}}, "values": {"volume_Å3_per_atom": 16.75, "density_g_per_cm3": 5.01, "band_gap_eV": 2.98, "least_direct_gap_eV": 2.98, "magnetic_order": "none"}, "measured": ["Measured at 298 K: a = 13.304 Å, b = 5.834 Å and c = 8.251 Å (Bae et al., Inorganic Chemistry, 2014; COD 4341255). The relaxed volume is 4.6% larger. In the measured cell, the relaxed fractional coordinates put every atom within 0.13 Å of its measured place."], "notes_on_the_results": {"notes": ["Relaxed KIn(TeO₃)₂: space group Pnma, 40 atoms in the primitive cell, 16.75 Å³ per atom, 5.01 g/cm³", "Neighbours: K has 8 O at 2.78 to 3.04 Å. In has 6 O (1 at 2.16, 3 at 2.17 and 2 at 2.18 Å) [InO₆ octahedron, angles 85 to 95°]. Te1 and Te2 have 3 O at 1.87 to 1.89 Å [TeO₃ trigonal pyramid]. O1 and O3 have 1 Te at 1.87 to 1.89 Å, 1 In at 2.17 Å (Te–O–In 127 to 133°) and 2 K at 2.78 to 3.04 Å. O2 has 1 Te at 1.88 Å and 1 In at 2.16 Å (Te–O–In 122°). O4 has 1 Te at 1.88 Å, 1 In at 2.18 Å (Te–O–In 133°) and 1 K at 2.92 Å. The shortest K–In distance is 3.86 Å.", "Elemental O couldn't be calculated in AM05, so there is no formation energy.", "Magnetism: no moments survive from a start with parallel spins.", "Band gap (AM05): 2.98 eV, direct, at Γ."]}, "run_times": {"this_calculation": ["The learned potential PET-MAD, first guess at the structure, which DFT may not use (40 atoms): 16 s on 4 vCPUs (AMD EPYC).", "VASP, AM05 single point, 2 runs (40 atoms): 3.6 min (8 k-points, spin-polarised, light settings) and 6.1 min (36 k-points) on 32 vCPUs.", "The learned potential PET-OMat, finite-difference Hessian to precondition DFT's relaxation (40 atoms): 12 s on 4 vCPUs (AMD EPYC).", "VASP, AM05 relaxation (40 atoms, 8 k-points, 5 steps): 8.7 min on 32 vCPUs (AMD EPYC).", "VASP, AM05 single point with band energies (40 atoms, 18 k-points, bands at 88 k-points): 30 min on 32 vCPUs (AMD EPYC).", "Together these used 26 vCPU-hours."]}}